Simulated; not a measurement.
{"property": "adsorption energy beyond DFT", "adsorbate": "H2S", "adsorbate_name": "hydrogen sulfide", "adsorbate_formula": "H2S", "surface": "bare α-Al₂O₃(0001)", "series": ["Adsorption of the hydrides of Si, P, S and Cl on bare α-Al₂O₃(0001), changing the element", "Adsorption of the hydrides of group 16 on bare α-Al₂O₃(0001), changing the element", "Adsorption of H2S and the thiols, RSH, on bare α-Al₂O₃(0001), changing the group R", "Adsorption of H2S on bare oxides, changing the oxide", "Adsorption of H2S on bare Al₂O₃, changing its form and face", "Adsorption of H2S on α-Al₂O₃(0001), changing how the surface is ended"], "definition": "The energy of the slab with one adsorbate, less those of the relaxed clean slab and the free adsorbate, so that a negative one means binding. It has no zero-point, thermal or spin–orbit term.", "slab": "The slab was cut from the bulk crystal, with 4 Al–O₃–Al layers, of which the lowest is held. Its back is bare and relaxed. Its cell has 56 Al and 84 O, and one adsorbate on one side, which is 0.73 per nm².", "structures": "A value beyond DFT is from single points on r²SCAN+rVV10's lattice and structures, and not at its own minimum. The structure with the adsorbate is the lowest found in which it stays whole, from poses that learned potentials proposed. Its S is bonded to 1 Al of the surface. It donates 1 hydrogen bond.", "methods": {"RPA": "Exact exchange and the RPA's correlation on PBEsol's orbitals, with PAW, cutoffs of 570 eV for the orbitals and 200 eV for the response, and the DFT code's own corrections for that cutoff and for the mesh. It takes the whole slab, without spin, in a cell 20 Å high, with the Γ point, and the free adsorbate in a box. rSE adds renormalised single excitations.", "the functionals": "Plane-wave PAW DFT, with a dipole correction and Gaussian smearing of 0.01 eV, extrapolated to none. r²SCAN+rVV10 relaxed the slabs at a cutoff of 570 eV with the Γ point. rev-vdW-DF2, RPBE-D3, HSE06-D3 and ωB97M-V are self-consistent single points on those structures, at 510 eV (570 for ωB97M-V). D3 is the dftd3 library's, with zero damping for RPBE and Becke–Johnson damping for HSE06. The free adsorbate is in a box, at Γ. The DFT code's cutoffs are the middle of a smooth edge, and its single points have its search for lower electronic states. The slab's runs have no spin, and that with the adsorbate was tested for a magnetic state."}, "known_errors": {"beyond DFT": "Against 25 measured energies of small molecules on bare MgO, TiO₂ and ZnO, RPA+rSE erred by 0.15 eV (24%) on average, nearly all by binding too strongly, which met our marks; RPA erred by 0.09 eV (15%) on average, which met our marks; r²SCAN+rVV10 erred by 0.12 eV (20%) in the same cases. In 76 adsorptions on covalent faces, mostly weak ones (with a median of 0.4 eV), correcting a cluster to CCSD(T) moved RPA+rSE by 0.03 eV (6%) on average, and the RPA alone lay 0.09 eV (17%) from the result. In tests of convergence alone, a finer mesh or a higher response cutoff moved the RPA by 0.01 eV (1%) on average.", "the functionals": "Against 25 measured energies of small molecules on bare MgO, TiO₂ and ZnO, r²SCAN+rVV10 passed our check. It missed them by 0.12 eV on average (20% of their mean), always binding too strongly, and changes between like cases by 0.08 eV (23%). The other methods' errors in the energies were 9% in rev-vdW-DF2, 17% in RPBE-D3, 24% in HSE06-D3 and 19% in ωB97M-V. None of those adsorbates had S, so this case counts as unchecked. In 76 adsorptions of molecules on silicon and, less often, its oxide and nitride, mostly weak ones, the mean differences from our values corrected to CCSD(T) were 8% (0.05 eV) for r²SCAN+rVV10, 10% for rev-vdW-DF2, 12% for ωB97M-V, 15% for RPBE-D3 and 17% for HSE06-D3. In 70 random cases, two searches that were at least as thorough as this one differed by over 0.05 eV in five (by up to 1.2 eV, or about 50%), and in a sixth only one of them found a minimum with the molecule whole. So a lower structure is missed in a few per cent or more. In 25 cases, 1.3 to 2 times the area moved the energy by 0.02 eV on average (1%), and 0.19 at most. In 27 cases on nine crystalline faces, a slab half as thick again moved it by 0.01 eV on average (1%) and 0.08 at most, but on rutile TiO₂(110) the thickness moved it by up to 0.3 eV (12%)."}, "notes": ["In r²SCAN+rVV10 the search also met a lower product of a reaction, so the whole adsorbate is at best metastable."], "adsorption_energy_eV": {"RPA+rSE": -0.96, "RPA": -0.82, "r²SCAN+rVV10": -1.02, "rev-vdW-DF2": -0.93, "RPBE-D3": -0.93, "HSE06-D3": -1.08, "ωB97M-V": -0.93}, "agreement": "All the methods agree on the sign.", "parts_of_RPA+rSE_eV": {"without_correlation": -0.16, "RPA_correlation": -0.66, "single_excitations": -0.14}, "structure": {"about": "In Å, from the slab's nearest atom, with z along the outward normal.", "cell_ang": [[12.576, 0.0, 0.0], [-6.288, 10.891, 0.0], [0.0, 0.0, 24.0]], "adsorbate": ["S 1.94 -0.77 2.60", "H 0.90 -0.41 1.79", "H 2.31 0.51 2.81"], "nearest_atoms_of_the_slab": ["O 0.00 0.00 0.00", "Al 2.89 -0.96 0.37", "O 1.62 -2.02 -0.09", "O 2.64 0.67 -0.09", "Al 1.12 1.10 -0.92", "Al -1.59 0.59 -0.02", "Al 0.23 -1.49 -1.21", "O -0.96 -2.41 -0.04", "O 0.71 2.62 -0.05", "O 4.44 -1.55 -0.04"]}, "run_times": ["the RPA on PBEsol's orbitals, in the DFT code, 2 runs (3 to 143 atoms): 19 to 55 s each on one H200.", "the RPA on PBEsol's orbitals, in the DFT code (140 atoms): 59 s on one H100."]}